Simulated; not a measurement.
{"formula": "SrCuScSe3", "space_group": "P2_1/m", "property": "point defect", "of": {"defect": "Li on Sr's site"}, "method": {"name": "r²SCAN supercell at one k-point, searched from several starting structures in PBEsol, corrected for its size, and set against HSE06's band edges", "program": "VASP 6.6.1, with our DFT code for the band edges and the permittivity, and pydefect 0.10.1 for the correction", "known_error": "Twenty-four acceptors' levels were 0.26 eV from measured ones on average, and mostly too deep; formation energies were 0.5 eV off for Schottky and Frenkel pairs, nearly all in halides, and a like calculation of neutral oxygen vacancies was 0.8 eV off."}, "notes": ["Charges from +1 to −1 were calculated, in a supercell of 48 atoms whose images lie 10.4 Å apart. There, at one mean-value k-point, away from Γ, VASP relaxed nine defect structures with PBEsol, and then, with r²SCAN, the best at each charge that the defect held. A relaxation stops, often at its first step in the second functional, once it is predicted to gain under 4 meV more in the first or 8 meV in the second, and that gain is counted. One that runs out of steps may have up to 50 meV left. The size correction (after Kumagai and Oba) uses a static permittivity of 12.4 to 18.1 by axis.", "Only the nearest neighbours are listed, so longer bonds may be left out.", "The remaining notes are on the crystal's structure and ground state.", "r²SCAN puts Cu's and Ag's filled d levels too high, so such a compound's gap is typically 0.6 to 1.1 eV too narrow, and can close."], "caution": "The crystal's structure or ground state is in some doubt; see the notes after the results.", "structure": {"cell": {"a": 8.25, "b": 3.975, "c": 8.936, "beta": 105.5}, "sites": [["Sr", "2e", 0.1986, 0.25, 0.2465], ["Cu", "2e", 0.0796, 0.25, 0.5853], ["Sc", "2e", 0.676, 0.25, 0.1618], ["Se", "2e", 0.1067, 0.25, 0.8649], ["Se", "2e", 0.5533, 0.25, 0.8432], ["Se", "2e", 0.7656, 0.25, 0.4726]], "relaxed_in": "r²SCAN", "starting_structure": "a calculated one from the Open Quantum Materials Database"}, "values": {"host_band_gap_eV": 1.3, "stable_charges": [0, -1], "transition_levels": [{"charges": "0/-1", "above_valence_band_eV": 0.04, "below_conduction_band_eV": 1.26, "kind": "shallow acceptor"}], "formation_energy_with_fermi_level_at_valence_band_top_eV": {"0": 0.72, "-1": 0.76}, "formation_energy_with_fermi_level_in_mid_gap_eV": 0.11, "growth_for_these_energies": {"favours_the_defect": "most", "chemical_potentials_from_elements_at_0_K_eV": {"Li": -2.3, "Sr": -4.69}, "in_equilibrium_with": ["solid CuSe from our own calculations", "solid LiScSe₂ (structure by analogy)"]}}, "ground_state": {"method": "r²SCAN", "program": "our DFT code", "energy_above_hull_meV_per_atom": 6, "magnetic_order": "none"}, "notes_on_the_results": {"notes": ["Aligned by the mean electrostatic potential, HSE06's valence-band top lies 0.47 eV below r²SCAN's, and its conduction-band bottom 0.18 eV above r²SCAN's, whose gap is 0.65 eV with the supercell's settings. Unless it is said below, a deep level stays put while those edges move, so its depth changes by that edge's shift.", "The level (0/−1) is shallow: no deeper state of its hole was found by a search that began in PBEsol, and a hydrogen-like model with a calculated band mass of 0.75 free-electron masses binds it by roughly 0.042 eV.", "At a charge of −1, it has 3 Cu at 2.77 to 3.02 Å, 4 Se at 2.79 to 2.84 Å and 1 Sc at 3.57 Å, where Sr had 7 Se at 3.11 to 3.29 Å and 3 Cu at 3.42 to 3.65 Å (of which 3 Se are now 3.80 to 3.82 Å away), and lies 0.8 Å off the site.", "With the Fermi level less than 0.54 eV below the conduction-band bottom its energy is below zero, so it would form until it had pushed the Fermi level back.", "The remaining notes are on the crystal's structure and ground state.", "The crystal lies 6 meV per atom above another structure of this formula, one from OQMD in space group Cmcm."]}, "run_times": {"this_property": ["Our DFT code, r²SCAN single point (12 atoms, 36 k-points): 12 s on 4 vCPUs (AMD EPYC).", "Our DFT code, HSE06 single point with band energies (12 atoms, 48 k-points, bands at 1 k-point): 1.7 min on 16 vCPUs (AMD EPYC).", "Our DFT code, r²SCAN single point with band energies (12 atoms, 72 k-points, bands at 4 k-points): 20 s on 4 vCPUs (AMD EPYC).", "Our DFT code, r²SCAN DFPT Γ-point phonons, permittivity and Born charges with their ground state (12 atoms, 144 k-points, further k-points of its own for the field's response): 2.5 min on 16 vCPUs (AMD EPYC).", "pydefect, finite-size charge corrections, 7 runs: 2 to 3 s each on 4 vCPUs (AMD EPYC), summing to 19 s.", "Its runs, timed or not, include those on the perfect crystal, and any on an element, but not those behind its hull of competing phases."]}}